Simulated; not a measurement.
{"formula": "Y6ZnTe3Se2", "space_group": "C2/m", "property": "plasma frequency and Fermi velocity", "method": {"name": "r²SCAN+rVV10", "program": "The DFT code and BoltzTraP2 26.3.1", "known_error": "In our tests on 28 metals, its plasma frequencies missed the measured ones by 13% in the median and were mostly too high, most of all in the magnets Fe and FeSn, at 1.7 and 2.6 times the measured."}, "notes": ["BoltzTraP2 interpolated the bands from 205 irreducible k-points. The sums over the Fermi surface are at 300 K, without spin–orbit coupling. The plasma frequency is Drude's, unscreened. All electrons are taken to have one mean free path λ, which isn't calculated. Correlations that make electrons heavier are left out."], "structure": {"cell": {"a": 7.269, "b": 12.565, "c": 7.41, "beta": 108.94}, "sites": [["Y", "4i", 0.2467, 0, 0.7757], ["Y", "8j", 0.2343, 0.161, 0.2214], ["Zn", "2a", 0, 0, 0], ["Te", "2d", 0, 0.5, 0.5], ["Te", "4h", 0, 0.1716, 0.5], ["Se", "4g", 0, 0.3344, 0]], "relaxed_in": "r²SCAN+rVV10", "starting_structure": "a calculated one from the Alexandria database"}, "values": {"plasma_frequency_eV": 3.08, "rms_fermi_velocity_1e5_m_per_s": 5.27, "resistivity_times_mean_free_path_1e-16_ohm_m2": 28.3, "lowest_plasma_frequency_eV": 2.43, "highest_plasma_frequency_eV": 3.43, "resistivity_times_mean_free_path_along_best_axis_1e-16_ohm_m2": 23.1, "resistivity_times_mean_free_path_along_worst_axis_1e-16_ohm_m2": 43.8}, "ground_state": {"method": "r²SCAN+rVV10", "program": "dft", "energy_above_hull_meV_per_atom": 0, "magnetic_order": "none"}, "notes_on_the_results": {"notes": ["The plasma frequency is 3.43 eV along b, 3.28 at 9° from a and 2.43 at 9° from the normal to the ab plane, with a root mean square of 3.08. On their own k-mesh, these sums have 0.35 states per eV and atom at the Fermi level.", "The resistivity times λ is 23.1 × 10⁻¹⁶ Ω m² along b, 25.0 at 10° from a and 43.8 at 10° from the normal to the ab plane, with a harmonic mean of 28.3."]}, "run_times": {"this_property": ["r²SCAN+rVV10 single point with band energies, 3 runs (12 atoms, 160 k-points): from 10 s (bands at 77 k-points) to 24 s (bands at 320 k-points) on 16 vCPUs (AMD EPYC), summing to 49 s.", "BoltzTraP2, band interpolation and Boltzmann transport, 2 runs (12 atoms, 5 bands): 3 s (77 irreducible k-points) and 3 s (205 irreducible k-points) on 4 vCPUs (AMD EPYC).", "Together these used 13 vCPU-minutes."]}}